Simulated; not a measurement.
{"material": "amorphous SiO₂/largely crystalline HfO₂ with an oxide layer of Yb", "family": "dipole layers between amorphous silica and largely crystalline hafnia", "design": {"dopant": "Yb", "codopant": null, "share": 50}, "added_cations_1e14_per_cm2": {"Yb": 7.26}, "method": "Learned potentials made this structure. NEP89 quenched the two films, and PET-MAD relaxed them, and then, with every mass set to 25 u, melted the middle of the stack at 5000 K, held it at 3200 K for 4.5 ps, cooled it to 1400 K in 9 ps and then to 100 K, and relaxed it. r²SCAN in VASP at 420 eV (PAW, Γ point, dipole correction) then relaxed it for up to 12 steps, towards 0.12 eV/Å. Atoms tagged 0 stayed where the potentials put them, and those tagged 2 moved as one body. A threshold shift is the vacuum step of a blank, which is the same stack with a layer of HfO₂, less this stack's. The learned potential is poor for open 4f shells, so it melted Lu in place of Yb, and only the DFT relaxation tells the two apart. There Yb is trivalent, with its 4f electrons held in the core, so their levels are left out of the gap. Our DFT code has no PAW file of Eu, Gd or Yb with 4f in the core, so VASP calculated these cells. The undoped ones are our DFT code's.", "check_against_measurements": "This method missed its check: for six elements, differences between mean shifts were 0.32 V off, where 0.25 was allowed and predicting no change gives 0.44. That supports a large change's direction, and not its size. The other quantities are unchecked. No measured shift was compared for Yb.", "limits": "There is no silicon channel, gate metal or fixed charge, and the layer was put at the interface by hand. The potentials have no explicit long-range electrostatics. PET-MAD's energies favour large dipoles more than r²SCAN's do, so it probably exaggerates differences between layers. The slab's free faces can set its gap. The melt's height is fixed by an assumed volume for each oxide, which the added thickness mostly repeats.", "note": "This is one small glass. Its step scatters from glass to glass by 0.6 to 1.2 V, depending on the layer, so only the mean of many is a prediction. A state's shares are of its weight inside VASP's PAW spheres, and another division would give other shares.", "zero_of_the_shifts": "The blank only adds HfO₂ to HfO₂, which should shift nothing, yet its vacuum step lies 0.26 ± 0.05 V from that of the stack with no layer, for an unknown cause. So the zero of these shifts is unsure by about that much, and those from the blank were mostly more negative than the measured ones.", "threshold_shift_of_all_cells_V": {"mean": -0.272, "standard_error": 0.088, "cells": 127, "mean_from_the_stack_with_no_layer": -0.004}, "r2SCAN": {"vacuum_step_hafnia_less_silica_eV": -1.073, "slab_gap_eV": 4.229, "highest_filled_state_shares": {"O": 0.92, "Si": 0.0, "Hf": 0.05, "Yb": 0.03}, "lowest_empty_state_shares": {"O": 0.14, "Si": 0.0, "Hf": 0.82, "Yb": 0.04}, "threshold_shift_V": -0.421, "largest_force_left_eV_per_angstrom": 0.34, "dopants": {"Yb": {"effective_coordination_number": 4.43, "oxygen_bond_angstrom": 2.142, "share_of_its_oxygens_on_Si": 0.48, "share_of_its_oxygens_on_Hf": 0.48}}, "Si_O_Si_bridges": 41, "oxygens_on_one_Si": 14, "O_O_bonds": 0}, "HSE06_on_that_structure": {"slab_gap_eV": 5.296}, "structure_from_the_learned_potentials": {"cell_angstrom": [10.5, 10.5, 29.0], "elements": "O Si Si O O Si Si O O Si O O Si O O O O O Si O O O O O O O O O Si O O Si O O O Si Si O O O Si O O O Si O O Si O O Si Si Si O Si O O O O Si O O Si Si Si O Si Si O O O O Hf Hf O Hf Hf O O O Hf Hf O O O O O O O O O O Hf O O O Hf Hf Hf O O O O O O Hf O Hf O O O O O O O O O Hf Hf Hf O O O Hf O O O Hf O O Hf Hf Hf O O Hf O O Hf O O Hf O Hf Yb O Yb O Yb Yb Yb O Yb O O O O O O Yb O Yb O O", "tags": "10001011111010010011000010101010111011110000100001011100011010100010011012111211221212221212222112122111222112121122222121111112121121222211112211111111111111111111", "positions_angstrom": [[10.413, 0.322, 9.593], [2.773, 7.508, 6.025], [5.548, 6.995, 6.829], [3.584, 1.217, 7.77], [0.518, 1.54, 11.814], [3.217, 6.475, 8.535], [0.109, 4.28, 10.166], [0.56, 2.851, 9.556], [4.718, 10.17, 9.796], [6.152, 9.79, 10.548], [8.183, 2.475, 9.238], [2.497, 7.604, 7.624], [0.897, 1.415, 10.253], [8.548, 8.969, 5.867], [0.393, 4.509, 6.604], [0.954, 7.552, 12.59], [6.854, 7.806, 7.341], [10.115, 5.268, 8.967], [3.934, 1.024, 9.345], [0.42, 4.326, 15.132], [9.142, 8.653, 8.437], [6.147, 5.694, 6.068], [2.276, 0.732, 5.638], [8.913, 0.657, 7.404], [1.391, 4.816, 10.993], [10.33, 0.14, 5.26], [7.388, 5.7, 15.702], [8.212, 4.478, 7.311], [6.655, 4.954, 14.355], [4.796, 1.503, 5.488], [7.012, 9.363, 14.779], [2.027, 4.667, 6.557], [2.492, 1.098, 10.096], [7.341, 2.223, 11.783], [4.964, 2.218, 9.79], [0.05, 9.358, 8.858], [5.277, 3.773, 9.52], [9.952, 9.648, 12.218], [6.277, 8.16, 10.829], [2.912, 6.751, 10.074], [6.69, 4.342, 6.768], [7.545, 0.778, 5.144], [4.416, 7.71, 5.873], [2.776, 3.269, 6.148], [7.891, 3.167, 10.683], [5.593, 3.934, 7.91], [2.401, 5.958, 5.59], [9.656, 5.201, 7.419], [9.346, 6.672, 6.808], [5.122, 1.397, 14.659], [8.824, 0.057, 5.872], [0.003, 0.48, 12.977], [2.915, 5.433, 11.038], [0.604, 8.445, 10.073], [1.202, 10.078, 5.965], [2.55, 5.073, 8.046], [4.798, 6.534, 8.189], [9.196, 4.116, 11.037], [4.058, 4.535, 10.242], [6.364, 1.635, 5.901], [9.419, 1.792, 16.7], [6.475, 1.238, 7.483], [7.039, 4.928, 17.137], [3.366, 1.736, 6.254], [7.773, 1.135, 8.466], [0.888, 9.844, 7.556], [10.414, 8.202, 11.577], [8.456, 7.984, 7.133], [6.737, 3.186, 5.656], [1.241, 0.272, 13.97], [7.302, 0.015, 9.602], [1.851, 8.677, 5.372], [4.912, 8.353, 19.824], [4.59, 2.242, 23.43], [0.889, 4.608, 17.992], [0.863, 8.806, 19.666], [1.194, 3.529, 19.718], [2.839, 1.093, 23.854], [2.746, 2.666, 15.657], [9.876, 4.81, 20.185], [2.836, 10.159, 22.327], [6.342, 10.158, 22.325], [2.914, 9.648, 19.826], [4.589, 3.494, 21.849], [5.274, 8.958, 17.878], [6.342, 8.785, 23.795], [9.84, 8.784, 23.807], [8.1, 8.746, 21.844], [6.657, 6.146, 13.191], [2.837, 6.346, 23.856], [5.071, 7.557, 15.519], [4.59, 0.77, 22.04], [9.837, 4.904, 22.331], [8.089, 6.022, 22.036], [6.34, 1.093, 23.854], [8.508, 7.352, 17.932], [3.675, 7.715, 16.852], [4.589, 7.492, 23.427], [4.74, 2.881, 15.99], [1.081, 8.746, 21.844], [8.092, 3.496, 21.847], [6.506, 7.328, 20.066], [7.99, 9.832, 17.986], [3.819, 6.943, 18.83], [1.088, 0.773, 22.038], [2.836, 4.905, 22.334], [4.588, 6.02, 22.041], [4.571, 5.035, 19.101], [6.319, 4.422, 20.084], [6.341, 3.534, 23.802], [6.269, 9.953, 20.172], [8.091, 0.773, 22.035], [0.798, 10.304, 18.221], [10.008, 2.359, 19.591], [1.088, 3.495, 21.851], [2.835, 8.785, 23.795], [6.339, 6.344, 23.854], [8.091, 2.24, 23.429], [6.339, 4.906, 22.331], [1.951, 4.451, 16.271], [4.59, 8.745, 21.844], [2.928, 9.568, 16.521], [2.243, 2.044, 19.062], [10.008, 6.168, 18.562], [5.955, 5.933, 17.765], [2.841, 4.719, 20.211], [3.724, 8.964, 13.646], [8.091, 7.492, 23.427], [5.175, 4.456, 14.776], [9.835, 3.532, 23.805], [8.108, 8.498, 19.68], [9.476, 0.85, 18.349], [1.086, 7.493, 23.428], [6.475, 3.418, 16.999], [9.836, 6.34, 23.856], [9.839, 10.154, 22.329], [9.839, 1.089, 23.856], [1.087, 6.021, 22.04], [8.163, 3.542, 19.742], [8.422, 4.715, 18.02], [4.466, 1.297, 17.508], [2.774, 0.406, 18.191], [2.839, 3.535, 23.806], [1.088, 2.239, 23.433], [9.427, 2.927, 14.99], [3.397, 5.775, 12.503], [7.011, 1.092, 13.519], [9.243, 1.206, 13.732], [5.763, 8.404, 13.439], [6.236, 0.502, 18.323], [3.164, 0.243, 14.666], [1.08, 7.43, 18.282], [6.945, 8.092, 16.504], [6.678, 4.321, 10.294], [6.14, 10.239, 12.13], [3.796, 4.21, 17.51], [2.513, 6.388, 15.79], [9.122, 7.264, 11.373], [9.685, 9.959, 20.161], [2.552, 7.193, 13.72], [7.58, 3.623, 14.168], [7.348, 6.406, 11.19], [9.822, 7.443, 20.122], [7.648, 1.789, 19.07]]}, "structure_after_r2SCAN": {"cell_angstrom": [10.5, 10.5, 29.0], "elements": "O Si Si O O Si Si O O Si O O Si O O O O O Si O O O O O O O O O Si O O Si O O O Si Si O O O Si O O O Si O O Si O O Si Si Si O Si O O O O Si O O Si Si Si O Si Si O O O O Hf Hf O Hf Hf O O O Hf Hf O O O O O O O O O O Hf O O O Hf Hf Hf O O O O O O Hf O Hf O O O O O O O O O Hf Hf Hf O O O Hf O O O Hf O O Hf Hf Hf O O Hf O O Hf O O Hf O Hf Yb O Yb O Yb Yb Yb O Yb O O O O O O Yb O Yb O O", "tags": "10001011111010010011000010101010111011110000100001011100011010100010011012111211221212221212222112122111222112121122222121111112121121222211112211111111111111111111", "positions_angstrom": [[10.413, 0.325, 9.59], [2.773, 7.508, 6.025], [5.548, 6.995, 6.829], [3.584, 1.217, 7.77], [0.569, 1.609, 11.766], [3.217, 6.475, 8.535], [0.157, 4.266, 10.137], [0.605, 2.853, 9.481], [4.724, 10.14, 9.707], [6.15, 9.779, 10.462], [8.21, 2.474, 9.217], [2.497, 7.604, 7.624], [0.922, 1.425, 10.202], [8.548, 8.969, 5.867], [0.393, 4.509, 6.604], [0.946, 7.474, 12.511], [6.854, 7.806, 7.341], [10.115, 5.268, 8.967], [3.943, 1.008, 9.329], [0.923, 4.561, 14.755], [9.142, 8.653, 8.437], [6.147, 5.694, 6.068], [2.276, 0.732, 5.638], [8.913, 0.657, 7.404], [1.434, 4.793, 10.973], [10.33, 0.14, 5.26], [7.687, 5.998, 15.415], [8.212, 4.478, 7.311], [7.0, 5.165, 14.1], [4.796, 1.503, 5.488], [7.251, 9.419, 14.474], [2.027, 4.667, 6.557], [2.508, 1.065, 10.086], [7.462, 2.165, 11.771], [4.974, 2.194, 9.794], [0.05, 9.358, 8.858], [5.299, 3.745, 9.524], [10.09, 9.671, 12.177], [6.282, 8.157, 10.689], [2.936, 6.743, 10.079], [6.69, 4.342, 6.768], [7.545, 0.778, 5.144], [4.416, 7.71, 5.873], [2.776, 3.269, 6.148], [7.946, 3.146, 10.679], [5.593, 3.934, 7.91], [2.401, 5.958, 5.59], [9.656, 5.201, 7.419], [9.346, 6.672, 6.808], [5.474, 1.505, 14.584], [8.824, 0.057, 5.872], [0.152, 0.499, 12.924], [2.953, 5.417, 11.034], [0.684, 8.448, 10.025], [1.202, 10.078, 5.965], [2.55, 5.073, 8.046], [4.798, 6.534, 8.189], [9.255, 4.092, 11.011], [4.09, 4.527, 10.225], [6.364, 1.635, 5.901], [9.922, 2.264, 16.449], [6.475, 1.238, 7.483], [7.424, 5.216, 16.865], [3.366, 1.736, 6.254], [7.773, 1.135, 8.466], [0.888, 9.844, 7.556], [10.467, 8.214, 11.512], [8.456, 7.984, 7.133], [6.737, 3.186, 5.656], [1.448, 0.333, 13.846], [7.327, 0.003, 9.572], [1.851, 8.677, 5.372], [5.335, 8.743, 19.506], [4.996, 2.666, 23.092], [1.239, 4.997, 17.676], [1.272, 9.226, 19.345], [1.568, 3.964, 19.414], [3.245, 1.517, 23.516], [3.098, 2.794, 15.516], [10.27, 5.246, 19.864], [3.243, 10.583, 21.989], [6.749, 10.582, 21.987], [3.309, 10.073, 19.507], [4.996, 3.919, 21.51], [5.688, 9.308, 17.579], [6.748, 9.209, 23.457], [10.246, 9.208, 23.468], [8.507, 9.171, 21.506], [6.818, 6.323, 12.94], [3.244, 6.77, 23.518], [5.332, 7.73, 15.368], [4.996, 1.194, 21.701], [10.244, 5.328, 21.993], [8.496, 6.447, 21.698], [6.747, 1.517, 23.515], [8.888, 7.717, 17.632], [3.92, 8.035, 16.646], [4.996, 7.916, 23.089], [5.09, 3.092, 15.789], [1.488, 9.17, 21.506], [8.498, 3.921, 21.508], [6.935, 7.747, 19.744], [8.466, 10.236, 17.694], [4.244, 7.296, 18.564], [1.495, 1.198, 21.7], [3.242, 5.33, 21.996], [4.994, 6.444, 21.702], [4.976, 5.371, 18.796], [6.733, 4.813, 19.777], [6.747, 3.958, 23.463], [6.687, 10.347, 19.857], [8.498, 1.197, 21.697], [1.188, 10.706, 17.928], [10.403, 2.78, 19.337], [1.495, 3.919, 21.513], [3.242, 9.21, 23.457], [6.746, 6.769, 23.516], [8.498, 2.664, 23.091], [6.746, 5.33, 21.992], [2.33, 4.67, 16.032], [4.997, 9.169, 21.506], [3.304, 9.921, 16.306], [2.57, 2.492, 18.7], [10.41, 6.582, 18.241], [6.375, 6.252, 17.514], [3.231, 5.126, 19.888], [3.836, 9.02, 13.524], [8.497, 7.916, 23.088], [5.556, 4.562, 14.498], [10.242, 3.956, 23.467], [8.529, 8.914, 19.361], [9.898, 1.273, 18.079], [1.492, 7.917, 23.09], [6.839, 3.712, 16.748], [10.243, 6.765, 23.518], [10.246, 10.578, 21.991], [10.246, 1.513, 23.518], [1.493, 6.445, 21.702], [8.58, 3.93, 19.43], [8.834, 5.07, 17.701], [4.885, 1.682, 17.377], [3.14, 0.842, 17.889], [3.246, 3.959, 23.468], [1.495, 2.663, 23.095], [9.862, 3.161, 14.593], [3.456, 5.79, 12.484], [7.241, 0.906, 13.443], [9.417, 1.211, 13.714], [5.866, 8.387, 13.278], [6.686, 0.861, 18.02], [3.439, 0.414, 14.408], [1.523, 7.836, 17.972], [7.217, 8.278, 16.282], [6.711, 4.267, 10.289], [6.137, 10.241, 12.029], [4.192, 4.543, 17.201], [2.795, 6.636, 15.667], [9.132, 7.373, 11.236], [10.098, 10.374, 19.857], [2.59, 7.286, 13.619], [8.077, 3.999, 13.857], [7.426, 6.448, 10.937], [10.24, 7.869, 19.777], [8.074, 2.175, 18.779]]}, "run_times": ["melt and quench of 2 cells with the learned potential PET-MAD, 64 runs (164 atoms): 2,050 to 5,884 s each on 4 vCPUs (AMD EPYC, Intel Xeon).", "r²SCAN relaxation in VASP, 128 runs (164 atoms): 921 to 14,231 s each on 16 vCPUs (AMD EPYC, Intel Xeon).", "HSE06 single point in VASP, 4 runs (164 atoms): 1,206 to 1,840 s each on 16 vCPUs (AMD EPYC)."]}